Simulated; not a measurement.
{"step": "Co(iPr-amd)2* + H* → Co(iPr-amd)* + HiPr-amd*", "abbreviations": {"HiPr-amd": "N,N'-diisopropylacetamidine, C8H18N2", "iPr-amd": "N,N'-diisopropylacetamidinate, C8H17N2"}, "face": "CoSi₂(110)", "about": "Part of a network of reactions for the thermal atomic layer deposition of CoSi2 on itself. The slab was cut from the crystal at rev-vdW-DF2's lattice (a = 5.349 Å), and is 7.6 Å thick, with its lowest 60% of atoms held and Co and Si outermost. In rev-vdW-DF2 its surface energy is 16% above that of the lowest face that was tried, (111), at chemical potentials midway between those of the film's equilibria with its two neighbouring solids. In rev-vdW-DF2's tests of this slab with Cl, CO and an adatom, a finer k-mesh than the energies' moved an energy of adsorption by up to 0.03 eV (1.8%), a wider cell (where the site was the same) by 0.02 eV (1.3%), and more held layers by 0.03 eV (1.8%), where the percentages are of those energies' mean size.", "method": "Plane-wave PAW DFT in our DFT code. rev-vdW-DF2 made the structures and vibrations, from starts that learned potentials proposed, and r²SCAN+rVV10, optB88-vdW and RPBE are single points on those structures. optB88-vdW is close kin to rev-vdW-DF2, so their agreement shows little, and RPBE has no dispersion, so it binds large fragments too weakly. A star marks what is adsorbed. Each fragment is alone in its cell on a clean face, where a film that grows is crowded and rough. Energies are electronic, with no zero-point energy unless they say so. The slab is Co40Si80, with its lowest 72 atoms held, in a cell of 1.62 nm² by 30 Å, with a dipole correction. Its k-mesh is 2×2 shifted for structures and 2×2 shifted for energies, which are extrapolated from a Gaussian smearing of 0.2 eV. Each energy had a search for lower electronic states. rev-vdW-DF2's also tested for a magnet, and the other methods have spin only where it found one. Wavenumbers are with the slab held still, so by the reduced mass the stretch of a bond to one of its atoms is too low, by up to about half where that atom is much the lighter. Reactants and products are each at their lowest found, and apart, from runs that aren't among those timed here. For a metal complex that any cycle doses, a whole silane, H2, O2, O3 and N2O, that is only among the forms in which it lands from the gas. Atoms count as bonded within 1.22 times the sum of their covalent radii plus 0.1 Å, and hollows of different stacking aren't told apart.", "search": "The learned potential PET-MAD began 64 scans, and refined the lowest. Another learned potential climbed from 32 copies of the lowest tops. A second search began from a low pose of Co(iPr-amd)2* that DFT had relaxed. DFT tried 3 of the lowest paths, and a lower one may exist. Moves between sites and conformers are taken to be faster than the step. One calculator jumped between all these structures, which is the likely cause of any warning on its trajectory's energy.", "known_errors": ["Against 15 barriers of small molecules on Ru, Rh, Ir and NiAl, derived from measurements (three are those of functionals that match molecular beams, one of them RPBE), the mean absolute error was 0.41 eV (46% of the mean size) in rev-vdW-DF2, 0.50 (55%) in r²SCAN+rVV10, 0.35 (39%) in optB88-vdW and 0.16 (18%) in RPBE. On average rev-vdW-DF2 put the 7 from the gas 0.56 eV (77%) too low, the 5 splittings on the surface 0.29 eV (31%) too low and the 3 recombinations 0.28 eV (22%) too high. In rev-vdW-DF2, 29 differences between them of over 0.2 eV (0.87 on average) were 58% off, and 86% had the right sign. So rev-vdW-DF2 missed our pass mark (0.2 eV and 25%, with differences under 50% off and 85% right in sign). RPBE met it. Trends between faces are barely tested. No measured case had a halogen, a precursor or a large ligand, or was on Mo or a silicide.", "In all 26 whole reactions that were checked against tabulated enthalpies (of metal halides, carbonyls and RuO₄), all four methods put the way from the gaseous precursor to the film too far uphill, by a mean 1.6 to 1.9 eV a molecule (47% to 57% of the mean size). Their spread doesn't show this error, and how it's shared among the steps is unknown.", "A random 162 steps were searched again on PET-MAD alone, about three times as hard and from another seed. In rev-vdW-DF2 its top was over 0.1 eV lower (about 14% of a typical barrier) in 24, and that much higher in 11. Only 10 of the lower ones were converged saddles that lead to the products, and those were at most 0.5 eV lower.", "As a test of the program alone, VASP made r²SCAN+rVV10 single points on the same structures for 1099 steps of smaller fragments without spin. Its barriers differed from our DFT code's by a mean 0.004 eV (0.6% of their mean size), and by at most 0.03."], "outcome": "The top is a saddle that was converged on DFT's forces, with a negative curvature along its mode. DFT relaxations from its two sides gave the structures before and after it. Those could stop at 0.05 eV/Å, so either may be a shelf and no true minimum. It's the highest point of a path of several stages, not all of which DFT followed.", "top_above_the_reactants_eV": {"rev-vdW-DF2": 0.59, "r²SCAN+rVV10": 0.73, "optB88-vdW": 0.62, "RPBE": 0.63, "range": "0.14 eV, 22% of their mean size (0.14 eV without RPBE)"}, "reaction_energy_eV": {"rev-vdW-DF2": -3.0, "r²SCAN+rVV10": -3.11, "optB88-vdW": -2.78, "RPBE": -3.03, "range": "0.33 eV, 11% of their mean size (0.33 eV without RPBE)", "signs": "agree"}, "rates": {"about": "By transition-state theory, at kT/h over the highest in free energy of the top and the two sides, with no tunnelling, diffusion or count of equivalent paths. Where two fragments meet, a constant is per site, and is to be multiplied by both coverages. The adsorbate's atoms vibrate harmonically on a rigid slab, with imaginary modes and those under 50 cm⁻¹ raised to that, which understates the entropy of what is loosely bound.", "°C": [200, 300, 400], "forward": {"rev-vdW-DF2_zero_point_change_to_the_top_eV": -0.07, "rev-vdW-DF2_prefactor_over_the_top_at_300_°C_per_s": "5.7e+12", "log10_rate_constant_per_s": {"rev-vdW-DF2": [7.1, 8.1, 8.9], "r²SCAN+rVV10": [5.7, 6.9, 7.8], "optB88-vdW": [6.8, 7.9, 8.6], "RPBE": [6.8, 7.8, 8.6], "range": [1.4, 1.2, 1.1], "range_without_RPBE": [1.4, 1.2, 1.1]}}, "backward": {"rev-vdW-DF2_zero_point_change_to_the_top_eV": -0.18, "rev-vdW-DF2_prefactor_over_the_top_at_300_°C_per_s": "1.5e+12", "log10_rate_constant_per_s": {"rev-vdW-DF2": [-24.3, -17.9, -13.4], "r²SCAN+rVV10": [-26.9, -20.0, -15.2], "optB88-vdW": [-22.2, -16.2, -11.9], "RPBE": [-24.9, -18.4, -13.8], "range": [4.7, 3.8, 3.3], "range_without_RPBE": [4.7, 3.8, 3.3]}}}, "in_rev-vdW-DF2": {"apart": {"Co(iPr-amd)2*": "Co to 2 Co and 2 Si; N to 1 Co (×2)", "H*": "H to 1 Co and 1 Si", "Co(iPr-amd)*": "Co to 4 Co and 6 Si; N to 1 Si", "HiPr-amd*": "C to 1 Si; N to 1 Si; N to 1 Co"}, "along_the_path": {"before": {"eV_against_the_top_on_the_structures_mesh": -0.34, "parting_Co1–N45_Å": 1.96, "forming_N34–H56_Å": 2.39, "bonded": "Co to 2 Co and 2 Si; N to 1 Co (×2); H to 2 Si"}, "top": {"eV_against_the_top_on_the_structures_mesh": 0.0, "parting_Co1–N45_Å": 1.96, "forming_N34–H56_Å": 1.52, "bonded": "Co to 2 Co and 2 Si; N to 1 Co (×2); H to 1 Si"}, "after": {"eV_against_the_top_on_the_structures_mesh": -1.11, "parting_Co1–N45_Å": 2.01, "forming_N34–H56_Å": 1.02, "bonded": "Co to 2 Co and 2 Si; N to 1 Co"}}, "at_the_top": {"bonds_to_the_slab_Å": {"Co1–Si(s)": [2.18, 2.28], "Co1–Co(s)": [2.46, 2.47], "N7–Co(s)": [2.03], "N45–Co(s)": [2.11], "H56–Si(s)": [1.9]}, "own_bonds_Å": {"C2–C6": 1.5, "Co1–N7": 1.95, "C6–N7": 1.42, "N7–C8": 1.5, "C8–C10": 1.53, "C8–C14": 1.53, "Co1–N18": 2.21, "C6–N18": 1.3, "N18–C19": 1.48, "C19–C21": 1.53, "C19–C25": 1.53, "C29–C33": 1.51, "C33–N34": 1.31, "N34–C35": 1.48, "C35–C37": 1.53, "C35–C41": 1.54, "Co1–N45": 1.96, "C33–N45": 1.42, "N45–C46": 1.52, "C46–C48": 1.53, "C46–C52": 1.54}, "bader_charge_e": -0.51, "bader_charges_e": {"Co1": 0.35, "C2": 0.0, "C6": 0.96, "N7": -1.01, "C8": 0.32, "C10": 0.01, "C14": 0.01, "N18": -1.11, "C19": 0.33, "C21": 0.02, "C25": 0.03, "C29": 0.01, "C33": 0.93, "N34": -1.07, "C35": 0.33, "C37": 0.02, "C41": 0.03, "N45": -1.0, "C46": 0.3, "C48": 0.01, "C52": 0.01}, "work_function_eV": {"clean": 5.1, "with_it": 3.75}, "d_band_centre_of_the_bonded_atoms_when_clean_eV": -1.15, "largest_move_of_a_slab_atom_Å": 0.27, "wavenumbers_cm-1": "1171i 36 51 53 63 70 76 98 106 121 130 130 142 146 153 155 162 169 183 190 194 204 215 219 236 245 250 261 272 274 276 281 284 296 302 311 314 330 360 373 383 398 402 404 417 422 452 457 485 491 553 563 581 617 654 664 679 771 780 784 790 851 858 888 892 898 902 906 909 915 918 920 926 933 951 953 994 998 1011 1027 1077 1079 1090 1094 1096 1103 1113 1115 1132 1139 1145 1152 1193 1222 1261 1270 1279 1282 1288 1318 1335 1337 1340 1343 1344 1345 1347 1355 1361 1364 1365 1367 1405 1407 1414 1417 1423 1423 1426 1428 1431 1434 1436 1439 1445 1446 1450 1452 1453 1457 1461 1464 1504 1577 2811 2857 2929 2931 2932 2932 2936 2937 2942 2944 2947 2949 2955 2989 2991 2993 2994 2997 2998 3003 3004 3010 3010 3011 3015 3016 3017 3023 3036 3039 3041 3044 3047 3062", "structure_Å": "Co1 0.00 0.00 1.71; C2 0.55 3.62 3.31; H3 -0.34 4.26 3.20; H4 1.36 4.05 2.70; H5 0.87 3.66 4.37; C6 0.26 2.22 2.88; N7 1.23 1.42 2.24; C8 2.46 1.12 3.05; H9 3.01 0.38 2.44; C10 3.39 2.32 3.30; H11 4.39 1.93 3.56; H12 3.51 2.97 2.42; H13 3.04 2.93 4.14; C14 2.08 0.49 4.39; H15 1.52 -0.44 4.23; H16 2.99 0.26 4.96; H17 1.48 1.18 4.99; N18 -0.87 1.59 2.98; C19 -2.08 2.27 3.51; H20 -2.18 3.22 2.94; C21 -3.35 1.46 3.28; H22 -3.40 1.05 2.26; H23 -3.43 0.63 4.00; H24 -4.23 2.11 3.42; C25 -1.95 2.58 5.01; H26 -1.78 1.66 5.57; H27 -1.13 3.28 5.24; H28 -2.88 3.04 5.36; C29 -0.17 -4.06 3.18; H30 -0.44 -4.09 4.24; H31 -1.05 -4.36 2.60; H32 0.61 -4.81 3.00; C33 0.32 -2.70 2.76; N34 1.59 -2.36 2.79; C35 2.63 -3.24 3.37; H36 2.74 -4.14 2.74; C37 3.96 -2.47 3.38; H38 4.18 -1.99 2.42; H39 4.78 -3.16 3.61; H40 3.93 -1.69 4.16; C41 2.34 -3.66 4.82; H42 2.06 -2.77 5.41; H43 1.55 -4.41 4.93; H44 3.26 -4.07 5.26; N45 -0.64 -1.75 2.32; C46 -1.84 -1.62 3.24; H47 -2.38 -0.79 2.78; C48 -1.39 -1.21 4.64; H49 -0.82 -2.02 5.13; H50 -0.76 -0.31 4.61; H51 -2.27 -1.01 5.27; C52 -2.85 -2.78 3.36; H53 -2.57 -3.51 4.13; H54 -3.01 -3.31 2.41; H55 -3.82 -2.34 3.64; H56 2.14 -1.91 1.44; Co(s) -1.00 -1.70 0.24; Co(s) 1.21 1.55 0.22; Si(s) 1.26 -0.86 0.01; Si(s) -1.03 0.69 -0.08; Si(s) 3.28 -2.35 0.00"}}, "notes": ["Whatever has over nine atoms other than H is in a wider cell than the rest. Each energy is taken against its own cell's clean slab."], "run_times": ["a search for a fragment's poses with the learned potential PET-MAD (175 atoms): 4,713 s on 16 vCPUs (AMD EPYC).", "a search for a step's saddles with the learned potential PET-MAD, 2 runs (176 atoms): 11,260 to 11,585 s each on 16 vCPUs (AMD EPYC, Intel Xeon).", "rev-vdW-DF2 search for a saddle and its ends in our DFT code, with the learned potential PET-MAD choosing the steps, 2 runs (176 atoms): 2,015 to 3,310 s each on 16 vCPUs (AMD EPYC, Intel Xeon).", "rev-vdW-DF2 relaxation of a slab in our DFT code (120 atoms): 55 s on 16 vCPUs (AMD EPYC).", "rev-vdW-DF2 single point on a slab in our DFT code, with a search for lower electronic states, 3 runs (120 to 176 atoms): 47 to 909 s each on 16 vCPUs (AMD EPYC, Intel Xeon).", "r²SCAN+rVV10 single point on a slab in our DFT code, with a search for lower electronic states, 2 runs (120 to 176 atoms): 257 to 369 s each on 16 vCPUs (AMD EPYC, Intel Xeon).", "optB88-vdW single point on a slab in our DFT code, with a search for lower electronic states, 2 runs (120 to 176 atoms): 75 to 238 s each on 16 vCPUs (AMD EPYC, Intel Xeon).", "RPBE single point on a slab in our DFT code, with a search for lower electronic states, 2 runs (120 to 176 atoms): 39 to 51 s each on 16 vCPUs (AMD EPYC, Intel Xeon).", "searches for saddles and their ends with a learned potential, and not DFT (176 atoms): 25 s on one shared H100.", "rev-vdW-DF2 force constants of an adsorbate by finite differences in our DFT code, 10 runs (176 atoms): 810 to 3,401 s each on 16 vCPUs (AMD EPYC, Intel Xeon)."]}